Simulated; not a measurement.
{"fragment": "SiH2CH3", "formula": "SiCH5", "covered_by": "Co*, 24 in the cell, or 20.5 a nm²", "face": "CoSi(100)", "about": "Part of a network of reactions for the thermal atomic layer deposition of CoSi on itself. The slab was cut from the crystal at rev-vdW-DF2's lattice (a = 4.419 Å), and is 7.5 Å thick, with its lowest 50% of atoms held and Co and Si outermost. In rev-vdW-DF2 it had the lowest surface energy, by only 1 to 3%, of 29 endings of 6 low-index faces that aren't polar, each in its smallest cell, at chemical potentials midway between those of the film's equilibria with its two neighbouring solids. In rev-vdW-DF2's tests of this slab with Cl, CO and an adatom, a finer k-mesh than the energies' moved an energy of adsorption by up to 0.008 eV (0.5%), a wider cell (where the site was the same) by 0.005 eV (0.3%), and more held layers by 0.01 eV (0.7%), where the percentages are of those energies' mean size. The clean slab has no moment in rev-vdW-DF2, but r²SCAN+rVV10 has a magnetic state that is 20 meV an atom lower, which isn't used.", "method": "Plane-wave PAW DFT in our DFT code. rev-vdW-DF2 made the structures and vibrations, from starts that learned potentials proposed, and r²SCAN+rVV10, optB88-vdW and RPBE are single points on those structures. optB88-vdW is close kin to rev-vdW-DF2, so their agreement shows little. RPBE has no dispersion, so it binds large fragments too weakly, to the slab and to each other. A star marks what is adsorbed. Energies are electronic, with no zero-point energy unless they say so. PET-MAD ran with D3 dispersion. The slab is Co48Si48, with its lowest 48 atoms held, in a cell of 1.17 nm² by 27.5 Å, with a dipole correction. Its k-mesh is 2×2 shifted for structures and 3×3 for energies, which are extrapolated from a Gaussian smearing of 0.2 eV. Each energy had a search for lower electronic states. rev-vdW-DF2's also tested for a magnet, and the other methods have spin only where it found one. In a bond or a structure the slab's atoms are marked (s) and the layer's (l), and z is from the slab's highest atom under the layer alone. Atoms count as bonded within 1.22 times the sum of their covalent radii plus 0.1 Å, and hollows of different stacking aren't told apart. Wavenumbers are with the slab held still, so by the reduced mass the stretch of a bond to one of its atoms is too low, by up to about half where that atom is much the lighter. The layer is held still too, so the stretch of a heavy atom's bond to one of its light atoms can be several times too low. The layer serves as the surface. Its atoms stay near their places in the lowest arrangement found in which all touch the slab, and none of the slab's moves by over about 1.8 Å. Each energy is taken against that layer alone. Whatever the equation names is added to the whole layer. Whether such a layer would form, or last at a process's temperature, isn't tested here.", "the_layer_alone_in_rev-vdW-DF2": {"copies_by_their_bonds": {"Co to 1 Co and 1 Si": 12, "Co to 2 Co and 3 Si": 6, "Co to 3 Co and 2 Si": 6}, "contacts_of_bonding_length_between_copies": {"Co–Co": 72}}, "known_errors": ["Against 9 binding energies of H, O and small molecules on Ru, Rh and Ir, derived from measurements, the mean absolute error was 0.33 eV (29% of the mean size) in rev-vdW-DF2, 0.49 (43%) in r²SCAN+rVV10, 0.33 (29%) in optB88-vdW and 0.29 (25%) in RPBE. In rev-vdW-DF2, all of them were too strong. RPBE's error is mostly that of NH₃ and two alkanes, which it binds too weakly or not at all. In rev-vdW-DF2, 7 differences between them of over 0.2 eV (0.61 on average) were 25% off, and 100% had the right sign. So rev-vdW-DF2 missed our pass mark (0.2 eV and 25%, with differences under 50% off and 85% right in sign). Trends between faces are barely tested. No measured case had a halogen, a precursor or a large ligand, or was on Mo or a compound.", "That check is of clean faces. Among spectators only two values were checked, water's binding among O on Ru and CO's barrier to burning among O on Rh (with 0.44 of a layer, against the measured 0.5), and the mean absolute error was 0.18 eV (20% of the mean size) in rev-vdW-DF2, 0.33 (37%) in r²SCAN+rVV10, 0.18 (21%) in optB88-vdW and 0.27 (30%) in RPBE. These are too few for a pass.", "A lower arrangement may exist. A fragment that is no step's reactant has seldom had such a start.", "Of 161 random states and tops on covered faces, a search twice as long from another seed found one lower by over 0.1 eV for 29 (18%), by 1.12 eV at most, and only a higher one for 25. It found one for 1 of the 2 that had none.", "In 14 random cases with no spin in the narrower cells, VASP's r²SCAN+rVV10 gave the saddles' heights over their two ends within 0.008 eV of this program's on average (1.0% of their mean size), and 0.04 eV at worst."], "search": "The learned potential PET-MAD relaxed 40 starts, and then 16 changes to the lowest. Another learned potential relaxed the lowest again, with more starts. DFT relaxed 5 of the proposed structures.", "reaction": "CH4(g) + SiH4(g) → SiH2CH3* + 1.5 H2(g)", "its_energy_eV": {"covered": {"rev-vdW-DF2": -2.0, "optB88-vdW": -1.82, "RPBE": -1.09, "signs": "agree"}, "clean": {"rev-vdW-DF2": -1.02, "r²SCAN+rVV10": -1.25, "optB88-vdW": -0.86, "RPBE": -0.24}}, "rise_from_the_clean_face_eV": {"rev-vdW-DF2": -0.98, "optB88-vdW": -0.96, "RPBE": -0.85, "range": "0.13 eV, 14% of their mean size (0.02 eV without RPBE)", "signs": "agree"}, "in_rev-vdW-DF2": {"bonded": "Si to 5 Co; H to 1 Co (×2)", "bonded_on_the_clean_face": "Si to 2 Co and 2 Si; H to 1 Co", "bonds_to_the_slab_Å": {"Si5–Co(l)": [2.28, 2.31, 2.36, 2.64, 2.77], "H6–Co(l)": [1.57], "H7–Co(l)": [1.57]}, "own_bonds_Å": {"C1–H2": 1.1, "C1–H3": 1.1, "C1–H4": 1.1, "C1–Si5": 1.88, "Si5–H6": 1.75, "Si5–H7": 1.78}, "bader_charge_e": 0.01, "bader_charges_e": {"C1": -0.71, "H2": 0.03, "H3": 0.03, "H4": 0.03, "Si5": 1.47, "H6": -0.43, "H7": -0.41}, "work_function_eV": {"the_layer_alone": 5.01, "with_it": 4.7}, "moment_of_the_cell_μB": {"the_layer_alone": 41.32, "with_it": 39.62}, "wavenumbers_cm-1": "90 121 147 165 222 250 294 456 691 734 752 849 923 1225 1396 1401 1611 1648 2942 3022 3027", "structure_Å": "C1 0.00 0.00 5.04; H2 -1.07 -0.18 5.22; H3 0.54 -0.95 5.16; H4 0.37 0.71 5.80; Si5 0.27 0.69 3.31; H6 -0.46 2.24 3.68; H7 1.96 1.12 3.68; Co(l) 2.15 1.56 2.18; Co(l) 0.64 -0.10 1.17; Co(l) -0.98 -1.48 2.14; Co(l) -0.30 2.57 2.15; Co(l) -1.62 0.77 1.47"}, "doubts": ["Some of these results are doubtful; see the notes after them."], "notes_on_the_results": {"doubts": ["SiH2CH3* has a moment, but r²SCAN+rVV10 would make the whole slab a magnet. So that method ran without spin, and its energy includes rev-vdW-DF2's change with spin, of -4.41 eV.", "In rev-vdW-DF2 1 of 5 starts of SiH2CH3* didn't stay as they were. The lowest of those became SiCH3* + 2 H*, 0.79 eV below the given state, which may be short-lived.", "The layer alone has a moment, but r²SCAN+rVV10 would make the whole slab a magnet. So that method ran without spin, and its energy includes rev-vdW-DF2's change with spin, of -4.89 eV."]}, "run_times": ["a search for a fragment's layers with the learned potential PET-MAD (124 atoms): 4,373 s on 16 vCPUs (AMD EPYC).", "anneals by molecular dynamics, and relaxations with a learned potential, and not DFT (120 atoms): 119 s on one shared H100.", "relaxations with a learned potential, and not DFT, 2 runs (120 to 127 atoms): 2 to 19 s each on one shared H100.", "rev-vdW-DF2 relaxation of a slab in our DFT code, 9 runs (120 to 127 atoms): 285 to 2,235 s each on 16 vCPUs (AMD EPYC, Intel Xeon).", "rev-vdW-DF2 single point on a slab in our DFT code, with a search for lower electronic states, 3 runs (120 to 127 atoms): 258 to 632 s each on 32 vCPUs (AMD EPYC, Intel Xeon).", "a search for a fragment's poses with the learned potential PET-MAD (127 atoms): 379 s on 16 vCPUs (AMD EPYC).", "r²SCAN+rVV10 single point on a slab in our DFT code, with a search for lower electronic states, 2 runs (120 to 127 atoms): 289 to 607 s each on 16 vCPUs (AMD EPYC, Intel Xeon).", "rev-vdW-DF2 single point on a slab in our DFT code, with a search for lower electronic states, 3 runs (120 to 127 atoms): 103 to 682 s each on 16 vCPUs (AMD EPYC, Intel Xeon).", "optB88-vdW single point on a slab in our DFT code, with a search for lower electronic states, 2 runs (120 to 127 atoms): 281 to 1,126 s each on 32 vCPUs (AMD EPYC, Intel Xeon).", "RPBE single point on a slab in our DFT code, with a search for lower electronic states, 2 runs (120 to 127 atoms): 314 to 1,473 s each on 32 vCPUs (AMD EPYC, Intel Xeon).", "rev-vdW-DF2 force constants of an adsorbate by finite differences in our DFT code, 2 runs (127 atoms): 1,660 to 1,946 s each on 16 vCPUs (AMD EPYC, Intel Xeon)."]}